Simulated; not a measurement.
{"step": "Co(tmeda)Cl2* + Al(C2H5)2* → Co(tmeda)Cl* + Al(C2H5)2Cl*", "abbreviations": {"tmeda": "tetramethylethylenediamine, C6H16N2"}, "face": "CoAl(110)", "about": "Part of a network of reactions for the thermal atomic layer deposition of CoAl on itself. The slab was cut from the crystal at rev-vdW-DF2's lattice (a = 2.839 Å), and is 6.2 Å thick, with its lowest 50% of atoms held and Al and Co outermost. It's the face that NiAl and RhAl have lowest in rev-vdW-DF2, and its surface energy is 5% above that of CoAl's own lowest, (210), at the middle of the film's range of chemical potentials. In rev-vdW-DF2's tests of this slab with Cl, CO and an adatom, a finer k-mesh than the energies' moved an energy of adsorption by up to 0.02 eV (0.8%), a wider cell (where the site was the same) by 0.006 eV (0.3%), and more held layers by 0.04 eV (1.9%), where the percentages are of those energies' mean size. The clean slab has no moment in rev-vdW-DF2, but r²SCAN+rVV10 has a magnetic state that is 41 meV an atom lower, which isn't used.", "method": "Plane-wave PAW DFT in our DFT code. rev-vdW-DF2 made the structures and vibrations, from starts that learned potentials proposed, and r²SCAN+rVV10, optB88-vdW and RPBE are single points on those structures. optB88-vdW is close kin to rev-vdW-DF2, so their agreement shows little, and RPBE has no dispersion, so it binds large fragments too weakly. A star marks what is adsorbed. Each fragment is alone in its cell on a clean face, where a film that grows is crowded and rough. Energies are electronic, with no zero-point energy unless they say so. The slab is Al56Co56, with its lowest 56 atoms held, in a cell of 1.60 nm² by 25 Å, with a dipole correction. Its k-mesh is 2×2 shifted for structures and 2×2 shifted for energies, which are extrapolated from a Gaussian smearing of 0.2 eV. Each energy had a search for lower electronic states. rev-vdW-DF2's also tested for a magnet, and the other methods have spin only where it found one. Wavenumbers are with the slab held still, so by the reduced mass the stretch of a bond to one of its atoms is too low, by up to about half where that atom is much the lighter. Reactants and products are each at their lowest found, and apart, from runs that aren't among those timed here. For a metal complex that any cycle doses, a whole silane, H2, O2, O3 and N2O, that is only among the forms in which it lands from the gas. Atoms count as bonded within 1.22 times the sum of their covalent radii plus 0.1 Å, and hollows of different stacking aren't told apart.", "search": "The learned potential PET-MAD began 18 scans and 40 guesses with the bonds half made, and refined the lowest, which it also tried at 24 other places. Another learned potential climbed from 32 copies of the lowest tops. DFT tried 3 of the lowest paths, and a lower one may exist. Moves between sites and conformers are taken to be faster than the step. One calculator jumped between all these structures, which is the likely cause of any warning on its trajectory's energy.", "known_errors": ["Against 15 barriers of small molecules on Ru, Rh, Ir and NiAl, derived from measurements (three are those of functionals that match molecular beams, one of them RPBE), the mean absolute error was 0.41 eV (46% of the mean size) in rev-vdW-DF2, 0.50 (55%) in r²SCAN+rVV10, 0.35 (39%) in optB88-vdW and 0.16 (18%) in RPBE. On average rev-vdW-DF2 put the 7 from the gas 0.56 eV (77%) too low, the 5 splittings on the surface 0.29 eV (31%) too low and the 3 recombinations 0.28 eV (22%) too high. In rev-vdW-DF2, 29 differences between them of over 0.2 eV (0.87 on average) were 58% off, and 86% had the right sign. So rev-vdW-DF2 missed our pass mark (0.2 eV and 25%, with differences under 50% off and 85% right in sign). RPBE met it. Trends between faces are barely tested. No measured case had a halogen, a precursor or a large ligand, or was on Mo or a silicide.", "In all 26 whole reactions that were checked against tabulated enthalpies (of metal halides, carbonyls and RuO₄), all four methods put the way from the gaseous precursor to the film too far uphill, by a mean 1.6 to 1.9 eV a molecule (47% to 57% of the mean size). Their spread doesn't show this error, and how it's shared among the steps is unknown.", "A random 162 steps were searched again on PET-MAD alone, about three times as hard and from another seed. In rev-vdW-DF2 its top was over 0.1 eV lower (about 14% of a typical barrier) in 24, and that much higher in 11. Only 10 of the lower ones were converged saddles that lead to the products, and those were at most 0.5 eV lower.", "As a test of the program alone, VASP made r²SCAN+rVV10 single points on the same structures for 1099 steps of smaller fragments without spin. Its barriers differed from our DFT code's by a mean 0.004 eV (0.6% of their mean size), and by at most 0.03."], "outcome": "On the lowest proposed path DFT couldn't converge this step's saddle, so the barrier is only an estimate, which may be too high or too low. The top is no stationary point: DFT relaxed it with its reacting coordinates held where PET-MAD's path was highest, and with springs on any other bond within the adsorbate that was about to part. Its distances from the slab were held too, as a first relaxation slid away from that point or was otherwise unsound. ", "reaction_energy_eV": {"rev-vdW-DF2": -0.65, "optB88-vdW": -0.73, "RPBE": -0.58, "signs": "agree"}, "in_rev-vdW-DF2": {"apart": {"Co(tmeda)Cl2*": "Co to 1 Al and 1 Co; Cl to 2 Al and 1 Co; Cl to 1 Co", "Al(C2H5)2*": "Al to 2 Al and 2 Co; C to 1 Co", "Al(C2H5)2Cl*": "Al to 1 Al and 1 Co; Cl to 1 Co", "Co(tmeda)Cl*": "Co to 2 Al and 1 Co; Cl to 1 Co"}, "at_the_top": {"bonds_to_the_slab_Å": {"Co1–Al(s)": [2.42, 2.94], "Co1–Co(s)": [2.78], "Cl26–Co(s)": [2.25], "Cl27–Co(s)": [2.27], "Cl27–Al(s)": [2.58], "Al28–Co(s)": [2.29, 2.76], "Al28–Al(s)": [2.82, 3.03], "H30–Co(s)": [1.84]}, "own_bonds_Å": {"Co1–N6": 2.1, "C2–N6": 1.49, "N6–C7": 1.48, "N6–C11": 1.5, "C11–C14": 1.52, "Co1–N17": 2.18, "C14–N17": 1.47, "N17–C18": 1.49, "N17–C22": 1.47, "Co1–Cl26": 2.38, "Co1–Cl27": 2.64, "Al28–C29": 2.03, "C29–H30": 1.15, "C29–C32": 1.53, "Al28–C36": 2.0, "C36–C39": 1.53}, "bader_charge_e": -0.28, "bader_charges_e": {"Co1": 0.35, "C2": 0.28, "N6": -0.93, "C7": 0.27, "C11": 0.28, "C14": 0.29, "N17": -0.94, "C18": 0.29, "C22": 0.28, "Cl26": -0.59, "Cl27": -0.67, "Al28": 2.03, "C29": -0.68, "C32": 0.03, "C36": -0.62, "C39": 0.03}, "work_function_eV": {"clean": 5.01, "with_it": 3.63}, "d_band_centre_of_the_bonded_atoms_when_clean_eV": -0.72, "moment_of_the_cell_μB": 2.49, "largest_move_of_a_slab_atom_Å": 0.21, "wavenumbers_cm-1": "30i 36 48 53 61 68 73 78 86 89 104 106 119 123 130 138 140 165 173 179 182 188 204 218 230 232 239 246 251 263 274 295 305 310 331 342 365 416 440 460 474 478 495 498 570 590 623 767 776 883 888 907 932 936 955 978 980 987 990 992 1031 1048 1059 1072 1104 1135 1156 1159 1166 1175 1200 1203 1219 1231 1252 1280 1324 1343 1344 1354 1357 1363 1381 1388 1391 1396 1411 1420 1421 1425 1428 1435 1440 1441 1444 1445 1447 1453 1457 1469 2411 2683 2841 2864 2878 2885 2897 2902 2903 2904 2908 2939 2939 2942 2943 2952 2953 2966 2969 2987 2993 3011 3021 3044 3067 3076", "structure_Å": "Co1 0.00 0.00 2.15; C2 0.95 1.28 4.47; H3 0.85 2.31 4.12; H4 -0.06 0.91 4.70; H5 1.55 1.28 5.40; N6 1.62 0.47 3.42; C7 2.74 1.28 2.92; H8 3.33 0.69 2.20; H9 2.36 2.18 2.42; H10 3.41 1.58 3.75; C11 2.16 -0.82 3.97; H12 2.09 -0.80 5.07; H13 3.22 -0.90 3.71; C14 1.45 -2.05 3.41; H15 1.69 -2.94 4.04; H16 1.81 -2.25 2.38; N17 0.00 -1.84 3.32; C18 -0.62 -1.73 4.67; H19 -0.12 -0.97 5.27; H20 -0.55 -2.70 5.20; H21 -1.68 -1.46 4.55; C22 -0.65 -3.01 2.69; H23 -1.72 -2.81 2.55; H24 -0.15 -3.20 1.71; H25 -0.51 -3.91 3.30; Cl26 -2.37 -0.21 2.09; Cl27 -0.50 2.58 1.97; Al28 -2.05 5.21 1.93; C29 -0.51 6.45 2.39; H30 0.06 7.12 1.65; H31 -1.03 7.23 2.97; C32 0.58 5.79 3.25; H33 1.11 5.00 2.69; H34 1.34 6.51 3.59; H35 0.15 5.31 4.14; C36 -2.88 4.45 3.58; H37 -3.13 3.40 3.31; H38 -2.11 4.39 4.37; C39 -4.14 5.14 4.12; H40 -4.59 4.59 4.96; H41 -3.92 6.16 4.48; H42 -4.92 5.22 3.34; Al(s) 1.84 0.73 -0.03; Al(s) -0.50 -0.91 -0.04; Co(s) -0.43 1.61 -0.07; Co(s) -2.86 0.00 -0.09; Al(s) -0.52 4.07 -0.14; Al(s) -2.87 7.32 -0.10; Co(s) -2.84 4.88 -0.20; Co(s) -0.52 6.49 0.02"}}, "notes": ["Whatever has over nine atoms other than H is in a wider cell than the rest. Each energy is taken against its own cell's clean slab."], "doubts": ["Some of these results are doubtful; see the notes after them."], "notes_on_the_results": {"doubts": ["Co(tmeda)Cl2* has a moment, but r²SCAN+rVV10 would make the whole slab a magnet. So that method ran without spin, and its energy includes rev-vdW-DF2's change with spin, of -0.65 eV.", "Co(tmeda)Cl2* has a moment in RPBE that differs from rev-vdW-DF2's by over 2 μB, so that energy may include the slab's own magnetism.", "Co(tmeda)Cl* has a moment, but r²SCAN+rVV10 would make the whole slab a magnet. So that method ran without spin, and its energy includes rev-vdW-DF2's change with spin, of -0.22 eV.", "The top has a moment, but r²SCAN+rVV10 would make the whole slab a magnet. So that method ran without spin, and its energy includes rev-vdW-DF2's change with spin, of -0.30 eV."]}, "run_times": ["a search for a fragment's poses with the learned potential PET-MAD (139 atoms): 1,098 s on 16 vCPUs (AMD EPYC).", "a search for a step's saddles with the learned potential PET-MAD (154 atoms): 3,296 s on 16 vCPUs (AMD EPYC).", "rev-vdW-DF2 search for a saddle and its ends in our DFT code, with the learned potential PET-MAD choosing the steps, 2 runs (154 atoms): 7,015 to 15,189 s each on 16 vCPUs (AMD EPYC).", "rev-vdW-DF2 relaxation of a slab in our DFT code (112 atoms): 90 s on 16 vCPUs (AMD EPYC).", "rev-vdW-DF2 single point on a slab in our DFT code, with a search for lower electronic states, 4 runs (112 to 154 atoms): 39 to 2,014 s each on 16 vCPUs (AMD EPYC, Intel Xeon).", "r²SCAN+rVV10 single point on a slab in our DFT code, with a search for lower electronic states, 2 runs (112 to 154 atoms): 215 to 229 s each on 16 vCPUs (AMD EPYC).", "optB88-vdW single point on a slab in our DFT code, with a search for lower electronic states, 2 runs (112 to 154 atoms): 59 to 2,299 s each on 16 vCPUs (AMD EPYC, Intel Xeon).", "RPBE single point on a slab in our DFT code, with a search for lower electronic states, 2 runs (112 to 154 atoms): 37 to 3,698 s each on 16 vCPUs (AMD EPYC, Intel Xeon).", "searches for saddles and their ends with a learned potential, and not DFT (154 atoms): 35 s on one shared H100.", "rev-vdW-DF2 relaxation of a held top in our DFT code, with the learned potential PET-MAD choosing the steps, 2 runs (154 atoms): 252 to 577 s each on 16 vCPUs (AMD EPYC, Intel Xeon).", "rev-vdW-DF2 force constants of an adsorbate by finite differences in our DFT code, 7 runs (154 atoms): 1,641 to 5,695 s each on 16 vCPUs (AMD EPYC, Intel Xeon)."]}